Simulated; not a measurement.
{"formula": "Sr2Pd3In2", "space_group": "C2/m", "property": "relaxed structure and formation energy", "method": {"name": "r²SCAN", "program": "dft", "known_error": "On alloys and other crystals with few anions or none in our tests, it missed measured formation enthalpies by 0.05 eV per atom and volumes by 1.5% on average. Its competing phases and elements may have used any of our builds. Put on one zero, their energies agreed within 0.13 meV per atom in nine of ten, but about one magnetic run in fifty ended in another state."}, "notes": ["A learned potential took the relaxation's first steps, and DFT finished it. No distortion of lower symmetry was looked for, except any that an order of spins or orbitals brings, so the crystal may be unstable against one.", "The hull is built from a list of measured and predicted phases of these elements, in the same method. Most of those were relaxed by a learned potential and then loosely by DFT, which in a few left the potential's cell as it was.", "In our tests the cohesive energies of 22 transition metals missed by 0.4 eV per atom on average, and a compound carries its elements' errors in proportion.", "The states at the Fermi level are averaged over about 0.1 eV.", "A label such as Pd1 counts that element's sites, in the structure's order.", "The formation energy is relative to fcc Sr (ferromagnetic in r²SCAN, unlike the real metal; the moments lower that metal by about 8 meV per Sr atom), fcc Pd (ferromagnetic in r²SCAN, unlike the real metal; the moments lower that metal by about 10 meV per Pd atom) and tetragonal In.", "Our list of phases has no other structure of this formula, so none was compared."], "values": {"formation_energy_eV_per_atom": -0.607, "energy_above_hull_meV_per_atom": 109, "cohesive_energy_eV_per_atom": 3.56, "band_gap_eV": 0.0, "states_at_fermi_level_per_eV_per_atom": 0.54, "unenhanced_sommerfeld_coefficient_mJ_per_K2_per_mol_of_atoms": 1.27, "density_g_per_cm3": 7.2, "volume_Å3_per_atom": 23.87, "magnetic_order": "none", "dimensions_of_bonding": 3, "is_polar": false, "nearest_neighbours_Å": {"Pd–In": 2.72, "Pd–Pd": 2.89, "Sr–Pd": 3.16}, "neighbours": {"Sr": "6 Pd (2 at 3.16, 2 at 3.17 and 2 at 3.37 Å), 4 In (1 at 3.36, 1 at 3.44 and 2 at 3.47 Å) and 5 Sr (1 at 3.82, 2 at 4.00 and 2 at 4.11 Å) [1 more In at 4.03 Å]", "Pd1": "2 Pd at 2.89 Å, 4 In at 2.94 Å and 4 Sr at 3.37 Å", "Pd2": "3 In (2 at 2.72 and 1 at 2.78 Å), 2 Pd at 2.89 and 2.93 Å and 4 Sr (2 at 3.16 and 2 at 3.17 Å)", "In": "5 Pd (2 at 2.72, 1 at 2.78 and 2 at 2.94 Å) and 4 Sr (1 at 3.36, 1 at 3.44 and 2 at 3.47 Å)"}, "shortest_distances_of_other_pairs_Å": {"In–In": 3.76}, "lowest_mixture_of_other_formulas": [{"formula": "SrPd3In2", "space_group": "P6mm", "share_of_atoms": 0.429, "formation_energy_eV_per_atom": -0.719, "structure_is_from": "our own calculations"}, {"formula": "Sr2Pd2In", "space_group": "C2/c", "share_of_atoms": 0.357, "formation_energy_eV_per_atom": -0.71, "structure_is_from": "the Materials Project"}, {"formula": "SrPdIn", "space_group": "Pnma", "share_of_atoms": 0.214, "formation_energy_eV_per_atom": -0.72, "structure_is_from": "the Materials Project"}], "energy_above_that_mixture_meV_per_atom": 109}, "structure": {"cell": {"a": 12.265, "b": 4.113, "c": 7.407, "beta": 116.55}, "sites": [["Sr", "4i", 0.3796, 0, 0.2248], ["Pd", "2a", 0, 0, 0], ["Pd", "4i", 0.0966, 0, 0.435], ["In", "4i", 0.3361, 0, 0.7333]], "relaxed_in": "r²SCAN", "before_relaxation": {"source": "a calculated one from the Alexandria database", "space_group": "C2/m", "cell": {"a": 12.375, "b": 4.143, "c": 7.463, "beta": 116.58}, "sites": [["Sr", "4i", 0.38, 0, 0.2233], ["Pd", "2a", 0, 0, 0], ["Pd", "4i", 0.0946, 0, 0.4357], ["In", "4i", 0.3348, 0, 0.7313]]}}, "notes_on_the_results": {"notes": ["No lower state came from starting with parallel or opposed spins."]}, "run_times": {"relaxation_and_ground_state": ["The learned potential PET-MAD, first guess at the structure, which DFT may not use (7 atoms): 8 s on 4 vCPUs (AMD EPYC).", "r²SCAN single point, 9 runs (7 atoms): from 18 s (200 k-points, light settings) to 54 s (200 k-points, spin-polarised, light settings) on 4 vCPUs (Intel Xeon), summing to 4.8 min.", "r²SCAN single point, 4 runs: from 10 s to 23 s (both of those: 14 atoms, 120 k-points, spin-polarised, light settings) on 16 vCPUs, summing to 66 s.", "r²SCAN relaxation (7 atoms, 240 k-points, 5 steps): 9 s on 16 vCPUs (AMD EPYC).", "r²SCAN single point with band energies (7 atoms, 288 k-points, bands at 386 k-points): 9 s on 16 vCPUs (AMD EPYC).", "Together these used 42 vCPU-minutes."]}}